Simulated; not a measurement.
{"formula": "LaPd3", "space_group": "Pm-3m", "property": "relaxed structure and ground state", "method": {"name": "vdW-DF-cx", "program": "VASP 6.6.1", "in_general": "The crystal is relaxed with density functional theory in VASP, a plane-wave PAW code, using vdW-DF-cx, a nonlocal van der Waals functional, with spin. DFT starts from a learned potential's guess (PET-MAD or PET-OMat) where that lies near the starting structure, and from the starting structure too where the guess goes far. A few collinear magnetic orders are tried wherever a moment survives, and the relaxation keeps the starting symmetry unless such an order lowers it. All this is at 0 K, for perfectly ordered crystals, without zero-point energy, spin–orbit coupling or a Hubbard U. VASP gives the energies, forces and stresses, and our own optimiser moves the atoms and the cell, with the stress corrected for the finite cutoff."}, "structure": {"cell": {"a": 4.161}, "sites": [["La", "1a", 0, 0, 0], ["Pd", "3c", 0, 0.5, 0.5]], "relaxed_in": "vdW-DF-cx", "starting_structure": "a measured one from the Crystallography Open Database", "before_relaxation": {"space_group": "Pm-3m", "cell": {"a": 4.228}, "sites": [["La", "1a", 0, 0, 0], ["Pd", "3c", 0, 0.5, 0.5]]}}, "values": {"volume_Å3_per_atom": 18.01, "density_g_per_cm3": 10.56, "formation_energy_eV_per_atom": -0.81, "band_gap_eV": 0.0, "magnetic_order": "none"}, "measured": ["Measured at an unlisted temperature: a = 4.228 Å (Croft and Levine, Journal of Applied Physics 53, 2122, 1982; COD 1523422). The relaxed volume is 4.7% smaller."], "notes_on_the_results": {"notes": ["Relaxed LaPd₃: space group Pm-3m, 4 atoms in the primitive cell, 18.01 Å³ per atom, 10.56 g/cm³", "Neighbours: La has 12 Pd at 2.94 Å [cuboctahedron]. Pd has 4 La at 2.94 Å and 8 Pd at 2.94 Å [cuboctahedron].", "Formation energy: −0.810 eV per atom, from double hcp La (space group P6_3/mmc) and fcc Pd (space group Fm-3m).", "Magnetism: no moments. No lower state came from starting with parallel spins.", "Band gap (vdW-DF-cx): none, so it is a metal. The density of states at the Fermi level, averaged over about 0.1 eV, is 0.23 per eV per atom."]}, "run_times": {"this_calculation": ["VASP, vdW-DF-cx single point, 3 runs (4 atoms, light settings): from 19 s (500 k-points) to 31 s (500 k-points, spin-polarised) on 16 vCPUs, summing to 73 s.", "The learned potential PET-OMat, finite-difference Hessian to precondition DFT's relaxation, 2 runs (4 atoms): 9 to 10 s each on 4 vCPUs (AMD EPYC).", "VASP, vdW-DF-cx relaxation, 2 runs (4 atoms): 80 s (256 k-points, 4 steps) and 1.8 min (1,458 k-points, 3 steps) on 16 vCPUs (Intel Xeon).", "VASP, vdW-DF-cx single point with band energies (4 atoms, 686 k-points, bands at 78 k-points): 60 s on 16 vCPUs (Intel Xeon).", "Together these used 87 vCPU-minutes."]}}